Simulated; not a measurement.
{"formula": "La3Si4", "space_group": "Immm", "property": "optical response and colour of a metal", "method": {"name": "r²SCAN", "program": "dft", "known_error": "In our tests on 21 metals, its reflectance near 633 nm missed the measured one by 4 percentage points in the median, but by 19 to 28 in copper, TiN and AuAl₂, and in an earlier test by 38 in VN."}, "notes": ["The spectrum is that of independent particles, without local fields or spin–orbit coupling. The free electrons' damping isn't calculated, but taken as 0.1 eV. The transitions between bands are smeared by 0.1 eV, and their lifetimes, which would smooth peaks and dips, are left out.", "A reflectance is a flat surface's at normal incidence, and the colour is that of its mirror reflection in daylight. They and ε are means over polarisations. The film is free-standing and has that mean ε, and the sunlight is AM1.5G. The sphere is far smaller than the wavelength, and a value for a range is a mean over photon energy. The dip is the lowest clear local minimum from 390 to 750 nm, and its place is only rough.", "These are the figures of the magnetic order that is given, and can change much with that order. The plasma energy and colour can be far off if the moments are false. r²SCAN misplaces the f levels of La, so the transitions from or to them are unreliable.", "The lowest plasmon is taken as the first energy at which ε₁ rises through zero with an ε₂ under 2, or under 5 if that zero is sharp. The strongest peak of energy loss can lie far higher. Over 8 eV ε₁ often grazes zero, so the plasmon can be many eV wide, and another zero could have counted. Its energy hasn't been tested against measurement."], "caution": "The crystal's structure or ground state is in some doubt; see the notes after the results.", "values": {"unscreened_plasma_energy_of_free_electrons_eV": 3.23, "least_unscreened_plasma_energy_over_polarisations_eV": 2.51, "polarisation_of_plasmon_and_onset": "along a", "lowest_plasmon_eV": 13.62, "interband_onset_eV": null, "reflectance_percent": {"450 nm": 37, "550 nm": 48, "633 nm": 49, "650 nm": 49}, "permittivity_at_633_nm": {"ε1": 1.1, "ε2": 16}, "dip_in_reflectance": {"wavelength_nm": 460, "reflectance_percent": 36}, "interband_ε2": {"0.5 eV": 38, "0.75 eV": 27, "1 eV": 30, "1.25 eV": 29, "1.5 eV": 23, "2 eV": 16, "3 eV": 15, "5 eV": 8.7}, "colour_CIELAB": {"L*": 74, "a*": 0, "b*": 10, "C*": 10}, "sunlight_absorbed_by_an_opaque_piece_percent": 48, "daylight_through_a_10_nm_film_percent": 32, "width_of_hyperbolic_range_eV": 0.0, "absorption_of_a_small_sphere_in_water_um2_per_um3": {"400 to 700 nm": 15, "700 to 1350 nm": 5.7}, "mean_interband_ε2_from_800_to_2500_nm": 29}, "structure": {"cell": {"a": 4.01, "b": 4.579, "c": 18.288}, "sites": [["La", "2a", 0, 0, 0], ["La", "4j", 0.5, 0, 0.1823], ["Si", "4i", 0, 0, 0.4352], ["Si", "4j", 0.5, 0, 0.3603]], "relaxed_in": "r²SCAN", "starting_structure": "a calculated one from the Alexandria database"}, "ground_state": {"method": "r²SCAN", "program": "dft", "energy_above_hull_meV_per_atom": 0, "magnetic_order": "ferromagnetic", "kind_of_order_is_decided_in_this_method": false}, "notes_on_the_results": {"notes": ["The free electrons' plasma energy is 3.23 eV (3.9 along a, 3.1 along b and 2.5 along c). The plasmon is given for light polarised along a, where the crystal conducts best. That polarisation's ε₁ first rises through zero at 2.58 eV, but with an ε₂ of 9.4 that is too damped to count as a plasmon. The lowest zero that is sharp, or has little loss, is the plasmon at 13.62 eV.", "Up to 8 eV, the mean ε₂ of the transitions between bands has a local peak of 17 at 3.2 eV. For light polarised along a, the ε₂ of the transitions between bands is already over 1 at 0.3 eV, the lowest energy that is looked at, so no onset is given. A clear window, in which it stays under 1 just above the plasmon, is looked for only where the plasmon lies under 5 eV.", "At 633 nm, by axis, ε is −1.4 + 19i along a, 3.7 + 14i along b and 1.1 + 15i along c. Depending on the polarisation, it reflects 54% along a, 44% along b and 47% along c, a contrast of 11 points by the unrounded values.", "Between 0.5 and 5 eV, a small sphere of it in water absorbs with its most prominent peak at 2.48 eV, where its cross-section for each volume is 20 μm² per μm³ and ε is −2.0 + 10i for the polarisation that absorbs most. By 5 eV that cross-section has risen further, to 61. The sphere's plasmon needs ε₁ near −3.5 and a small ε₂.", "From 0.58 eV to 2.57 eV, ε₁ is negative for one polarisation and positive for another, and that is the widest of several such stretches. But to count as hyperbolic it has to be larger in size than ε₂ in both, and no such range is 0.05 eV wide. Within that stretch it comes nearest at 0.77 eV, where ε is −13 + 35i along a, 5.6 + 20i along b and 12 + 34i along c.", "The remaining notes are on the crystal's structure and ground state.", "The magnetic order is undecided, since a rougher run with opposed spins, which are slight within the atomic spheres, ended near or below parallel spins and wasn't followed up. DFT often gives a metal weak moments that the real one lacks, so this one's may not be real."]}, "run_times": {"this_property": ["r²SCAN single point with independent-particle optics (7 atoms, 512 k-points, 84 empty bands, k·p interpolation between the k-points, spin-polarised): 8.0 min on 16 vCPUs (AMD EPYC)."]}}